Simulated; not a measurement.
{"formula": "Ag6NbCl12", "space_group": "R-3", "property": "relaxed structure and formation energy", "method": {"name": "r²SCAN+rVV10", "program": "dft"}, "notes": ["A learned potential took the relaxation's first steps, and DFT finished it. No distortion of lower symmetry was looked for, except any that an order of spins or orbitals brings, so the crystal may be unstable against one.", "The hull is built from a list of measured and predicted phases of these elements, in the same method. Most of those were relaxed by a learned potential and then loosely by DFT, which in a few left the potential's cell as it was.", "In our tests the cohesive energies of 22 transition metals missed by 0.4 eV per atom on average, and a compound carries its elements' errors in proportion.", "The states at the Fermi level are averaged over about 0.1 eV.", "A label such as Cl1 counts that element's sites, in the structure's order.", "The formation energy is relative to fcc Ag, bcc Nb and Cl₂ molecules.", "Our list of phases has no other structure of this formula, so none was compared."], "caution": "Some of these results are doubtful; see the notes after them.", "values": {"formation_energy_eV_per_atom": -0.925, "energy_above_hull_meV_per_atom": 30, "cohesive_energy_eV_per_atom": 3.11, "band_gap_eV": 0.0, "states_at_fermi_level_per_eV_per_atom": 0.47, "unenhanced_sommerfeld_coefficient_mJ_per_K2_per_mol_of_atoms": 1.1, "density_g_per_cm3": 4.36, "volume_Å3_per_atom": 23.37, "magnetic_order": "none", "dimensions_of_bonding": 3, "is_polar": false, "nearest_neighbours_Å": {"Nb–Cl": 2.37, "Ag–Cl": 2.52}, "neighbours": {"Ag": "6 Cl at 2.52 to 3.07 Å [1 more Cl at 3.61 Å]", "Nb": "6 Cl at 2.37 Å [NbCl₆ octahedron]", "Cl1": "4 Ag (2 at 2.52, 1 at 2.70 and 1 at 2.83 Å)", "Cl2": "1 Nb at 2.37 Å and 2 Ag at 2.79 and 3.07 Å"}, "shortest_distances_of_other_pairs_Å": {"Ag–Ag": 3.79}, "lowest_mixture_of_other_formulas": [{"formula": "Ag5Cl6", "space_group": "C2/m", "share_of_atoms": 0.579, "formation_energy_eV_per_atom": -0.666, "structure_is_from": "Alexandria"}, {"formula": "NbCl5", "space_group": "C2/m", "share_of_atoms": 0.316, "formation_energy_eV_per_atom": -1.579, "structure_is_from": "the Materials Project"}, {"formula": "AgCl", "space_group": "Fm-3m", "share_of_atoms": 0.105, "formation_energy_eV_per_atom": -0.673, "structure_is_from": "the Materials Project"}], "energy_above_that_mixture_meV_per_atom": 30}, "structure": {"cell": {"a": 11.546, "c": 11.536}, "sites": [["Ag", "18f", 0.0167, 0.2495, 0.6261], ["Nb", "3a", 0, 0, 0], ["Cl", "18f", 0.0046, 0.2076, 0.3837], ["Cl", "18f", 0.0257, 0.1785, 0.8811]], "relaxed_in": "r²SCAN+rVV10", "before_relaxation": {"source": "a calculated one from the Alexandria database", "space_group": "R-3", "cell": {"a": 11.62, "c": 12.456}, "sites": [["Ag", "18f", 0.0165, 0.2475, 0.6262], ["Nb", "3a", 0, 0, 0], ["Cl", "18f", 0.007, 0.2098, 0.3852], ["Cl", "18f", 0.0186, 0.1755, 0.8884]]}}, "notes_on_the_results": {"notes": ["Through its 6 Cl, Ag shares edges with 5 Ag, and corners with 4 Ag (Ag–Cl–Ag 124 to 136°) and 2 Nb. Through its 6 Cl, Nb shares corners with 12 Ag.", "No lower state came from starting with parallel or opposed spins.", "Its Fermi level lies about 0.3 eV below a gap of about 0.9 eV, with 1 hole between them for every 19 atoms.", "By the formula's charges, there are holes on its Ag or its anions, which r²SCAN+rVV10 may spread too far. So the real crystal may have moments or a gap, as most other salts with such holes do in our calculations."], "on_the_method": {"known_error": "On compounds with a large volume per atom in our tests, it missed measured formation enthalpies by 0.06 eV per atom and volumes by 1.7% on average. Its competing phases and elements may have used any of our builds. Put on one zero, their energies agreed within 0.13 meV per atom in nine of ten, but about one magnetic run in fifty ended in another state."}}, "run_times": {"relaxation_and_ground_state": ["The learned potential PET-MAD, first guess at the structure, which DFT may not use (19 atoms): 18 s on 4 vCPUs (AMD EPYC).", "r²SCAN+rVV10 single point, 13 runs: from 6 s (19 atoms, 4×4×4 k-mesh, light settings) to 67 s (38 atoms, 32 k-points, spin-polarised, light settings) on 16 vCPUs (Intel Xeon), summing to 4.8 min.", "r²SCAN+rVV10 single point (19 atoms, 54 k-points, light settings): 7 s on 4 vCPUs (AMD EPYC).", "r²SCAN+rVV10 relaxation (19 atoms, 100 k-points, 7 steps): 21 s on 16 vCPUs (Intel Xeon).", "r²SCAN+rVV10 single point with band energies (19 atoms, 5×5×5 k-mesh, bands at 108 k-points): 13 s on 16 vCPUs (AMD EPYC).", "Together these used 87 vCPU-minutes."]}}